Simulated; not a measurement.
{"formula": "Y3Rh2Ge4", "space_group": "C2/m", "property": "orbital make-up of the electronic states", "method": {"name": "r²SCAN, with Löwdin's projections of the states", "program": "our DFT code", "known_error": "In our tests on 61 crystals, our DFT code and VASP agreed within 0.05 eV on a centre and 1 point on a share nine times in ten, but another choice of orbitals often changes a share by 10 to 60% of itself, and typically moves a centre by 0.1 eV, or by 0.3 for an early metal's d and 0.7 for a metal's p."}, "notes": ["Our DFT code projects the states on free atoms' orbitals, made orthogonal by Löwdin's method, and our own script averages over energy, so counts and shares are approximate.", "A shell's centre is the mean energy of the middle 80% of its filled states, over all its element's atoms, and its marks are the means around their 10% and 90% points. Its count includes its share of the bonds, so a formally empty shell has one too.", "Energies are from the Fermi level, and states are counted down to −12 eV, or −17 for Y 4d, Ge 4s and Ge 4p. A shell may have gaps between its marks, so its centre is a mean and needn't be a level. Weight in a distant band can pull a mark far out, and the centre too.", "Densities of states are of both spins, and are converged to about 5%, except beside narrow peaks and in dips. Those at the Fermi level are averaged over about 0.1 eV, so beside a steep edge they take in its tail.", "The rest of the states lies in shells that aren't named, such as most elements' outer s, or in no orbital, as between the atoms. Most metals' empty p shells aren't projected on, so their neighbours' counts and shares take in part of that weight.", "The d shell of Y is wide enough to take in part of the neighbours' states, so its weight in the filled states and at the Fermi level can be too high."], "structure": {"cell": {"a": 10.812, "b": 4.249, "c": 8.181, "beta": 109.02}, "sites": [["Y", "2a", 0, 0, 0], ["Y", "4i", 0.3752, 0, 0.3046], ["Rh", "4i", 0.3113, 0, 0.6329], ["Ge", "4i", 0.0895, 0, 0.3991], ["Ge", "4i", 0.29, 0, 0.926]], "relaxed_in": "r²SCAN", "starting_structure": "a calculated one from the Alexandria database"}, "values": {"filled_shells": {"Y 4d": {"electrons_per_atom": 2.1, "centre_eV": -2.65, "lower_mark_eV": -8.0, "upper_mark_eV": -0.4}, "Rh 4d": {"electrons_per_atom": 8.4, "centre_eV": -2.98, "lower_mark_eV": -4.7, "upper_mark_eV": -1.2}, "Ge 4s": {"electrons_per_atom": 1.4, "centre_eV": -9.06, "lower_mark_eV": -10.6, "upper_mark_eV": -4.7}, "Ge 4p": {"electrons_per_atom": 2.9, "centre_eV": -3.18, "lower_mark_eV": -5.7, "upper_mark_eV": -0.9}}, "states_at_the_fermi_level_per_eV_per_atom": 0.51, "mean_states_per_eV_per_atom_in_ranges_from_the_fermi_level": {"−1.5 to 0 eV": 0.53, "−0.3 to 0 eV": 0.43, "0 to 0.3 eV": 0.57, "0 to 1.5 eV": 0.47}, "shares_at_the_fermi_level_percent": {"Y 4d": 50, "Rh 4d": 22, "Ge 4p": 21, "Ge 4s": 2, "the rest": 5}, "states_at_the_fermi_level_per_eV_per_atom_of_its_element": {"Y 4d": 0.76, "Rh 4d": 0.52, "Ge 4s": 0.023, "Ge 4p": 0.24}}, "ground_state": {"method": "r²SCAN", "program": "our DFT code", "energy_above_hull_meV_per_atom": 11, "magnetic_order": "none"}, "notes_on_the_results": {"notes": ["Within 1.5 eV of the Fermi level the density of states, per eV and atom and averaged over about 0.1 eV, is highest (0.73) at the lower end of that range. Within 1.5 eV of the Fermi level it is lowest (0.32) at +0.55 eV."]}, "run_times": {"this_property": ["Our DFT code, r²SCAN single point with density of states (9 atoms, 405 k-points, 2,601-point k-mesh for the density of states): 42 s on 16 vCPUs (AMD EPYC)."]}}